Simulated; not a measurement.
{"formula": "Ca2MgAl3", "space_group": "R-3m", "property": "electric field gradients and quadrupole couplings", "method": {"name": "r²SCAN", "program": "dft", "known_error": "In our tests on 74 crystals, 83 quadrupole couplings of various elements lay typically 10% from the measured ones, and within 25% four times in five, though small ones can be far off."}, "notes": ["The gradients are for atoms at rest. Vzz is the tensor's principal value of largest size. A coupling is the size of eQVzz/h, for the isotope's tabulated quadrupole moment Q (Stone, IAEA, INDC(NDS)-0833, 2021)."], "caution": "Some of these results are doubtful; see the notes after them.", "values": {"sites": {"Ca": {"Vzz_1e21_V_per_m2": 0.82, "asymmetry": 0.0, "isotope": "43Ca", "quadrupole_coupling_size_MHz": 0.804, "highest_NQR_line_MHz": 0.172}, "Mg": {"Vzz_1e21_V_per_m2": -0.18, "asymmetry": 0.0, "isotope": "25Mg", "quadrupole_coupling_size_MHz": 0.878, "highest_NQR_line_MHz": 0.263}, "Al": {"Vzz_1e21_V_per_m2": 1.02, "asymmetry": 0.62, "Vzz_axis": "at right angles to c", "isotope": "27Al", "quadrupole_coupling_size_MHz": 3.6, "highest_NQR_line_MHz": 1.01}}}, "structure": {"cell": {"a": 5.782, "c": 14.069}, "sites": [["Ca", "6c", 0, 0, 0.3774], ["Mg", "3a", 0, 0, 0], ["Al", "9d", 0.5, 0, 0.5]], "relaxed_in": "r²SCAN", "starting_structure": "a calculated one from the Alexandria database"}, "ground_state": {"method": "r²SCAN", "program": "dft", "energy_above_hull_meV_per_atom": 25, "magnetic_order": "none"}, "notes_on_the_results": {"notes": ["By Löwdin's projections, Al's p orbital along the axis of Vzz holds 0.71 electrons, and the two across it 0.95 each on average. These counts move charge from anions to cations, so they compare only between sites with like neighbours, and to about 0.03 electron. In our tests such counts followed large changes of a gradient, but not always those of about 10%.", "At Ca and Mg, a coarser mesh of k-points may change the gradient by up to a quarter, or by 0.04 × 10²¹ V/m² where it is small."]}, "run_times": {"this_property": ["r²SCAN single point with electric field gradients (6 atoms, 14×14×14 k-mesh): 7 s on 16 vCPUs (AMD EPYC).", "r²SCAN single point with electric field gradients (6 atoms, 11×11×11 k-mesh): 11 s on 4 vCPUs (AMD EPYC).", "r²SCAN single point (6 atoms, 9×9×9 k-mesh): 10 s on 4 vCPUs (AMD EPYC).", "Together these used 3.3 vCPU-minutes."]}}